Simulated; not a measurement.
{"formula": "ScIrF6", "space_group": "R-3", "property": "Seebeck coefficient against doping and temperature", "of": {"carriers": "electrons"}, "method": {"name": "Boltzmann equation at a constant relaxation time, on r²SCAN's bands with spin–orbit coupling", "program": "The DFT code and BoltzTraP2 26.3.1", "known_error": "In our only tests with gaps over 1 eV in r²SCAN, on three oxides and TiCoSb, whose gaps reach 2.2 eV, it fell short of all 14 measured coefficients, typically by a third."}, "notes": ["BoltzTraP2 interpolated the bands from 304 k-points that symmetry leaves distinct, and misses further points near the edges by about 1 meV.", "Each mass is that of one parabolic band with as many electrons and the same conductivity or Seebeck coefficient.", "The values without an axis are for grains of all orientations side by side.", "While one sign of carrier conducts, the coefficient depends on how the relaxation time changes with energy, and not on its length. The second set of values has scattering in proportion to the density of states, which in doped crystals missed measurements by more, nearly always falling short, and sometimes had the wrong sign.", "Doping only moves the Fermi level in the static crystal's bands, which is crude at 10²¹ per cm³. Phonon drag and polarons are left out, and whether the crystal can be so doped or so heated isn't calculated.", "The remaining notes are on the crystal's structure and ground state.", "In our tests on compounds of Rh, Ir, Pd, Pt or Au with oxygen or a halogen, the gap in r²SCAN was typically 30 to 50% narrower than HSE06's, which may itself be too wide.", "With spin–orbit coupling a gap in r²SCAN is usually too narrow, so it needn't be nearer the real one than the gap without."], "caution": "Some of these results are doubtful; see the notes after them.", "structure": {"cell": {"a": 5.144, "c": 14.101}, "sites": [["Sc", "3a", 0, 0, 0], ["Ir", "3b", 0, 0, 0.5], ["F", "18f", 0.0029, 0.3694, 0.2502]], "relaxed_in": "r²SCAN", "starting_structure": "a calculated one from the Alexandria database"}, "values": {"net_doping_per_cm3": [1e+18, 1e+19, 1e+20, 1e+21], "seebeck_coefficient_microvolt_per_K": {"300 K": [-738, -540, -341, -145], "600 K": [-795, -597, -398, -200], "900 K": [-826, -628, -430, -231]}, "seebeck_coefficient_with_scattering_by_density_of_states_microvolt_per_K": {"300 K": [-728, -530, -332, -139], "600 K": [-785, -587, -388, -190], "900 K": [-813, -615, -416, -217]}, "seebeck_coefficient_by_axis_microvolt_per_K": {"a": {"300 K": [-738, -540, -342, -145], "600 K": [-795, -597, -398, -200], "900 K": [-826, -628, -429, -231]}, "c": {"300 K": [-738, -539, -341, -144], "600 K": [-795, -596, -398, -200], "900 K": [-827, -628, -430, -231]}}, "conductivity_over_relaxation_time_1e18_per_ohm_m_s": {"300 K": [0.018, 0.18, 1.8, 18], "600 K": [0.017, 0.17, 1.7, 16], "900 K": [0.015, 0.15, 1.5, 15]}, "conductivity_over_relaxation_time_by_axis_1e18_per_ohm_m_s": {"a": {"300 K": [0.017, 0.17, 1.7, 17], "600 K": [0.016, 0.16, 1.6, 15], "900 K": [0.014, 0.14, 1.4, 14]}, "c": {"300 K": [0.02, 0.2, 2.0, 20], "600 K": [0.018, 0.18, 1.8, 18], "900 K": [0.017, 0.17, 1.7, 16]}}, "fermi_level_above_the_conduction_band_bottom_eV": {"300 K": [-0.17, -0.11, -0.05, 0.03], "600 K": [-0.38, -0.26, -0.14, 0.0], "900 K": [-0.6, -0.42, -0.24, -0.05]}, "conductivity_mass_in_electron_masses": {"300 K": [1.5, 1.5, 1.5, 1.6], "600 K": [1.7, 1.7, 1.7, 1.8], "900 K": [1.9, 1.9, 1.9, 1.9]}, "seebeck_mass_in_electron_masses": {"300 K": [6.7, 6.6, 6.6, 5.8], "600 K": [5.2, 5.2, 5.1, 4.8], "900 K": [4.4, 4.4, 4.4, 4.2]}, "highest_power_factor_over_relaxation_time_1e10_W_per_m_K2_s": {"300 K": 38, "600 K": 64, "900 K": 78}, "doping_at_that_power_factor_per_cm3": {"300 K": 7e+20, "600 K": 1e+21, "900 K": 1e+21}, "seebeck_coefficient_at_that_power_factor_microvolt_per_K": {"300 K": -174, "600 K": -200, "900 K": -231}, "gap_of_these_bands_eV": 2.21}, "ground_state": {"method": "r²SCAN", "program": "dft", "energy_above_hull_meV_per_atom": 20, "magnetic_order": "none"}, "notes_on_the_results": {"notes": ["The bands have a gap of 2.21 eV, against a gap of 2.58 eV without spin–orbit coupling.", "Within 0.3 eV of their bottom, the conduction bands have minima at Γ (one valley) and at Γ (one valley, 0.02 eV higher).", "The highest power factor is sought among the dopings of 10¹⁷ to 10²¹ per cm³ that give the coefficient the carriers' own sign, and leave the Fermi level within 0.5 eV of the gap. At 600 and 900 K it is still rising at one of those limits."]}, "run_times": {"this_property": ["r²SCAN+SOC single point with band energies, 3 runs (8 atoms, 98 k-points): from 8 s (bands at 26 k-points) to 10 s (bands at 258 k-points) on 16 vCPUs, summing to 27 s.", "BoltzTraP2, band interpolation and Boltzmann transport (8 atoms, 5 bands, 304 irreducible k-points): 10 s on 4 vCPUs (AMD EPYC).", "BoltzTraP2, band interpolation and search for valleys (8 atoms, 5 bands, 304 irreducible k-points): 6 s on 4 vCPUs (AMD EPYC).", "Together these used 8.3 vCPU-minutes."]}}